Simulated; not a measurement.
{"material": "Ge/GaAs₀.₀₆₂₅P₀.₆₂₅Sb₀.₃₁₂₅ on MgS(110)", "family": "junctions between semiconductors of different families", "design": {"substrate": "MgS", "face": "110", "first": "Ge", "second": "GaAs0.0625P0.625Sb0.3125"}, "junction": "Ge/GaAs₀.₀₆₂₅P₀.₆₂₅Sb₀.₃₁₂₅ on MgS(110)", "substrate": "MgS", "face": "110", "method": "VASP. Each layer is strained to the substrate's lattice and relaxed in r²SCAN+rVV10. Its band edges are HSE06's, plus the shift that spin–orbit coupling gives the valence edge in r²SCAN. A superlattice of the two, relaxed in r²SCAN, lines them up. An alloy's conduction edge is the centre of its lowest unfolded valley. Its valence edge comes from the centre of its cell's three top levels, split again by the standard three-band formula, with its parents' calculated splitting under this strain and the cell's own strength of spin–orbit coupling.", "check_against_measurements": {"summary": "Against 14 measured junctions between families, the barrier for holes missed by 0.38 eV on average and by up to 0.75. Ten have germanium or its tin alloy as one side, six of them from one laboratory, and all ten steps came out too large in size. Only two join a III–V to a II–VI, and both came out about 0.2 eV too small. The other two, with silicon and copper chloride, came out 0.6 eV too small, and silicon-rich layers were left out of these rules after that was seen. Ten were measured on (001), where the offset depends on the interface's make-up, and all were calculated on (110). Barriers for electrons missed by 0.34 on average, their changes were no better than predicting none, and the gaps weren't scored.", "properties": {"barrier for holes": {"bar": "missed, with values 0.38 eV off on average against a bar of 0.34, though its error in a change is 0.17 where predicting no change has 0.49", "least_change_taken_as_resolved": "0.65 eV"}}, "failed": {"barrier for electrons": "an error in a change of 0.34 eV, against a bar of 0.17 and 0.33 for predicting no change"}}, "limits": "The atoms are at rest and the interfaces abrupt. Each layer is taken as coherent and uniform, whether or not it could be grown so. This method's gaps are mostly too small, by up to about 0.3 eV in cubic III–V compounds, 0.5 in cubic II–VI ones and 0.9 in ZnO, so it can close a narrow gap that is really open. Real interfaces between families mix and dope each other, which is left out. Against the centre of the top levels in cells of 256 atoms, in r²SCAN without spin–orbit coupling, an alloy's valence edge was mostly within 0.04 eV, but up to 0.12 too low in alloys of very unlike anions, whose highest, partly localised level lay up to 0.18 above it. The small cell also mixes the valleys, so the conduction edge can lie 0.3 eV above the cell's lowest level, and is then uncertain by about 0.1.", "definition": "A barrier is the step in energy that a carrier meets in passing from the first layer into the second, as the mean of the superlattice's two interfaces. For electrons it is the second layer's conduction edge less the first's, and for holes the first layer's valence edge less the second's.", "barriers_eV": {"HSE06": {"electrons": 0.346, "holes": 0.471}, "HSE06 with spin–orbit coupling": {"electrons": 0.346, "holes": 0.447}}, "alignment_as_calculated": "of type I, with both carriers in the first layer, though its smaller barrier is near enough to zero for the method's error to change the type", "first_layer": {"material": "Ge", "cell": "four atoms", "unstrained_a_by_Vegards_law_A": 5.65, "mean_strain_in_plane_percent": -0.05, "strain_along_growth_axis_percent": 0.03, "mean_tensile_stress_in_plane_GPa": -0.1, "mean_bond_lengths_A": {"Ge–Ge": 2.446}, "band_gap_eV": {"HSE06": 0.808, "HSE06 with spin–orbit coupling": 0.713}, "HSE06_valleys_above_conduction_edge_eV": {"L": [0.01, 0.01, 0.0, 0.0], "Γ": [0.09], "Δ": [0.24, 0.24, 0.23], "X": [0.44, 0.44, 0.43]}, "r2SCAN_splitting_of_top_two_valence_bands_eV": 0.003, "structure_before_relaxing": {"cell_A": [[3.993, 0.0, 0.0], [0.0, 5.647, 0.0], [0.0, 0.0, 3.996]], "symbols": ["Ge", "Ge", "Ge", "Ge"], "positions_A": [[0.0, 0.0, 0.999], [0.0, 1.412, 2.997], [1.997, 2.824, 2.997], [1.997, 4.235, 0.999]]}, "structure_after_relaxing": {"cell_A": [[3.993, 0.0, 0.0], [0.0, 5.647, 0.0], [0.0, 0.0, 3.996]], "symbols": ["Ge", "Ge", "Ge", "Ge"], "positions_A": [[0.0, 0.0, 0.999], [0.0, 1.412, 2.997], [1.997, 2.824, 2.997], [1.997, 4.235, 0.999]]}}, "second_layer": {"material": "GaAs0.0625P0.625Sb0.3125", "cell": "one special quasirandom structure of 32 atoms", "unstrained_a_by_Vegards_law_A": 5.659, "mean_strain_in_plane_percent": -0.21, "strain_along_growth_axis_percent": 0.12, "mean_tensile_stress_in_plane_GPa": -0.2, "mean_bond_lengths_A": {"Ga–As": 2.452, "Ga–P": 2.386, "Ga–Sb": 2.584}, "band_gap_eV": {"HSE06": 1.625, "HSE06 with spin–orbit coupling": 1.505}, "HSE06_valleys_above_conduction_edge_eV": {"Δ": [0.09, 0.09, 0.0], "L": [0.06, 0.04, 0.03, 0.03], "X": [0.17, 0.17, 0.05], "Γ": [0.08]}, "splitting_of_top_two_valence_bands_from_its_parents_under_this_strain_eV": 0.017, "small_cells_own_highest_level_above_the_valence_edge_eV": 0.146, "structure_before_relaxing": {"cell_A": [[7.986, 0.0, 0.0], [0.0, 11.294, 0.0], [0.0, 0.0, 8.013]], "symbols": ["Ga", "As", "Ga", "P", "Ga", "Sb", "Ga", "P", "Ga", "Sb", "Ga", "Sb", "Ga", "P", "Ga", "P", "Ga", "Sb", "Ga", "P", "Ga", "P", "Ga", "P", "Ga", "P", "Ga", "Sb", "Ga", "P", "Ga", "P"], "positions_A": [[0.0, 0.0, 1.002], [0.0, 1.412, 3.005], [1.997, 2.824, 3.005], [1.997, 4.235, 1.002], [0.0, 0.0, 5.008], [0.0, 1.412, 7.012], [1.997, 2.824, 7.012], [1.997, 4.235, 5.008], [0.0, 5.647, 1.002], [0.0, 7.059, 3.005], [1.997, 8.47, 3.005], [1.997, 9.882, 1.002], [0.0, 5.647, 5.008], [0.0, 7.059, 7.012], [1.997, 8.47, 7.012], [1.997, 9.882, 5.008], [3.993, 0.0, 1.002], [3.993, 1.412, 3.005], [5.99, 2.824, 3.005], [5.99, 4.235, 1.002], [3.993, 0.0, 5.008], [3.993, 1.412, 7.012], [5.99, 2.824, 7.012], [5.99, 4.235, 5.008], [3.993, 5.647, 1.002], [3.993, 7.059, 3.005], [5.99, 8.47, 3.005], [5.99, 9.882, 1.002], [3.993, 5.647, 5.008], [3.993, 7.059, 7.012], [5.99, 8.47, 7.012], [5.99, 9.882, 5.008]]}, "structure_after_relaxing": {"cell_A": [[7.986, 0.0, 0.0], [0.0, 11.294, 0.0], [0.0, 0.0, 8.013]], "symbols": ["Ga", "As", "Ga", "P", "Ga", "Sb", "Ga", "P", "Ga", "Sb", "Ga", "Sb", "Ga", "P", "Ga", "P", "Ga", "Sb", "Ga", "P", "Ga", "P", "Ga", "P", "Ga", "P", "Ga", "Sb", "Ga", "P", "Ga", "P"], "positions_A": [[0.0, 0.095, 1.144], [0.0, 1.497, 3.103], [1.933, 3.005, 3.027], [2.021, 4.282, 0.967], [-0.0, -0.162, 4.965], [0.0, 1.466, 6.993], [2.129, 2.941, 6.98], [2.023, 4.288, 5.033], [0.0, 5.575, 0.845], [-0.0, 7.01, 3.025], [2.166, 8.439, 3.144], [2.032, 9.838, 0.977], [0.0, 5.518, 5.13], [-0.0, 6.973, 6.952], [1.985, 8.306, 6.889], [2.031, 9.816, 5.05], [3.993, 0.177, 0.796], [3.993, 1.457, 3.027], [6.053, 3.005, 3.027], [5.965, 4.282, 0.967], [3.993, -0.088, 5.14], [3.993, 1.507, 6.918], [5.857, 2.941, 6.98], [5.963, 4.288, 5.033], [3.993, 5.678, 1.005], [3.993, 6.974, 3.052], [5.82, 8.439, 3.144], [5.954, 9.838, 0.977], [3.993, 5.629, 5.005], [3.993, 6.983, 6.97], [6.001, 8.306, 6.889], [5.955, 9.816, 5.05]]}}, "superlattice_before_relaxing": {"cell_A": [[7.986, 0.0, 0.0], [0.0, 11.294, 0.0], [0.0, 0.0, 32.012]], "symbols": ["Ge", "Ge", "Ge", "Ge", "Ge", "Ge", "Ge", "Ge", "Ge", "Ge", "Ge", "Ge", "Ge", "Ge", "Ge", "Ge", "Ge", "Ge", "Ge", "Ge", "Ge", "Ge", "Ge", "Ge", "Ge", "Ge", "Ge", "Ge", "Ge", "Ge", "Ge", "Ge", "Ge", "Ge", "Ge", "Ge", "Ge", "Ge", "Ge", "Ge", "Ge", "Ge", "Ge", "Ge", "Ge", "Ge", "Ge", "Ge", "Ge", "Ge", "Ge", "Ge", "Ge", "Ge", "Ge", "Ge", "Ge", "Ge", "Ge", "Ge", "Ge", "Ge", "Ge", "Ge", "Ga", "As", "Ga", "P", "Ga", "Sb", "Ga", "P", "Ga", "Sb", "Ga", "Sb", "Ga", "P", "Ga", "P", "Ga", "Sb", "Ga", "P", "Ga", "P", "Ga", "P", "Ga", "P", "Ga", "Sb", "Ga", "P", "Ga", "P", "Ga", "As", "Ga", "P", "Ga", "Sb", "Ga", "P", "Ga", "Sb", "Ga", "Sb", "Ga", "P", "Ga", "P", "Ga", "Sb", "Ga", "P", "Ga", "P", "Ga", "P", "Ga", "P", "Ga", "Sb", "Ga", "P", "Ga", "P"], "positions_A": [[7.986, 0.0, 0.999], [7.986, 1.412, 2.997], [1.997, 2.824, 2.997], [1.997, 4.235, 0.999], [7.986, 0.0, 4.996], [7.986, 1.412, 6.994], [1.997, 2.824, 6.994], [1.997, 4.235, 4.996], [7.986, 0.0, 8.992], [7.986, 1.412, 10.99], [1.997, 2.824, 10.99], [1.997, 4.235, 8.992], [7.986, 0.0, 12.988], [7.986, 1.412, 14.987], [1.997, 2.824, 14.987], [1.997, 4.235, 12.988], [7.986, 5.647, 0.999], [7.986, 7.059, 2.997], [1.997, 8.47, 2.997], [1.997, 9.882, 0.999], [7.986, 5.647, 4.996], [7.986, 7.059, 6.994], [1.997, 8.47, 6.994], [1.997, 9.882, 4.996], [7.986, 5.647, 8.992], [7.986, 7.059, 10.99], [1.997, 8.47, 10.99], [1.997, 9.882, 8.992], [7.986, 5.647, 12.988], [7.986, 7.059, 14.987], [1.997, 8.47, 14.987], [1.997, 9.882, 12.988], [3.993, 0.0, 0.999], [3.993, 1.412, 2.997], [5.99, 2.824, 2.997], [5.99, 4.235, 0.999], [3.993, 0.0, 4.996], [3.993, 1.412, 6.994], [5.99, 2.824, 6.994], [5.99, 4.235, 4.996], [3.993, 0.0, 8.992], [3.993, 1.412, 10.99], [5.99, 2.824, 10.99], [5.99, 4.235, 8.992], [3.993, 0.0, 12.988], [3.993, 1.412, 14.987], [5.99, 2.824, 14.987], [5.99, 4.235, 12.988], [3.993, 5.647, 0.999], [3.993, 7.059, 2.997], [5.99, 8.47, 2.997], [5.99, 9.882, 0.999], [3.993, 5.647, 4.996], [3.993, 7.059, 6.994], [5.99, 8.47, 6.994], [5.99, 9.882, 4.996], [3.993, 5.647, 8.992], [3.993, 7.059, 10.99], [5.99, 8.47, 10.99], [5.99, 9.882, 8.992], [3.993, 5.647, 12.988], [3.993, 7.059, 14.987], [5.99, 8.47, 14.987], [5.99, 9.882, 12.988], [0.0, 0.095, 17.13], [7.986, 1.497, 19.088], [1.933, 3.005, 19.012], [2.021, 4.282, 16.953], [7.986, 11.132, 20.951], [0.0, 1.466, 22.979], [2.129, 2.941, 22.966], [2.023, 4.288, 21.019], [0.0, 5.575, 16.831], [7.986, 7.01, 19.011], [2.166, 8.439, 19.13], [2.032, 9.838, 16.963], [0.0, 5.518, 21.116], [7.986, 6.973, 22.937], [1.985, 8.306, 22.875], [2.031, 9.816, 21.036], [3.993, 0.177, 16.782], [3.993, 1.457, 19.013], [6.053, 3.005, 19.012], [5.965, 4.282, 16.953], [3.993, 11.206, 21.126], [3.993, 1.507, 22.904], [5.857, 2.941, 22.966], [5.963, 4.288, 21.019], [3.993, 5.678, 16.991], [3.993, 6.974, 19.038], [5.82, 8.439, 19.13], [5.954, 9.838, 16.963], [3.993, 5.629, 20.991], [3.993, 6.983, 22.956], [6.001, 8.306, 22.875], [5.955, 9.816, 21.036], [0.0, 0.095, 25.143], [7.986, 1.497, 27.101], [1.933, 3.005, 27.025], [2.021, 4.282, 24.966], [7.986, 11.132, 28.964], [0.0, 1.466, 30.992], [2.129, 2.941, 30.979], [2.023, 4.288, 29.032], [0.0, 5.575, 24.844], [7.986, 7.01, 27.024], [2.166, 8.439, 27.143], [2.032, 9.838, 24.975], [0.0, 5.518, 29.129], [7.986, 6.973, 30.95], [1.985, 8.306, 30.888], [2.031, 9.816, 29.049], [3.993, 0.177, 24.795], [3.993, 1.457, 27.026], [6.053, 3.005, 27.025], [5.965, 4.282, 24.966], [3.993, 11.206, 29.139], [3.993, 1.507, 30.917], [5.857, 2.941, 30.979], [5.963, 4.288, 29.032], [3.993, 5.678, 25.004], [3.993, 6.974, 27.051], [5.82, 8.439, 27.143], [5.954, 9.838, 24.976], [3.993, 5.629, 29.004], [3.993, 6.983, 30.968], [6.001, 8.306, 30.888], [5.955, 9.816, 29.049]]}, "superlattice_after_relaxing": {"cell_A": [[7.986, 0.0, 0.0], [0.0, 11.294, 0.0], [0.0, 0.0, 32.012]], "symbols": ["Ge", "Ge", "Ge", "Ge", "Ge", "Ge", "Ge", "Ge", "Ge", "Ge", "Ge", "Ge", "Ge", "Ge", "Ge", "Ge", "Ge", "Ge", "Ge", "Ge", "Ge", "Ge", "Ge", "Ge", "Ge", "Ge", "Ge", "Ge", "Ge", "Ge", "Ge", "Ge", "Ge", "Ge", "Ge", "Ge", "Ge", "Ge", "Ge", "Ge", "Ge", "Ge", "Ge", "Ge", "Ge", "Ge", "Ge", "Ge", "Ge", "Ge", "Ge", "Ge", "Ge", "Ge", "Ge", "Ge", "Ge", "Ge", "Ge", "Ge", "Ge", "Ge", "Ge", "Ge", "Ga", "As", "Ga", "P", "Ga", "Sb", "Ga", "P", "Ga", "Sb", "Ga", "Sb", "Ga", "P", "Ga", "P", "Ga", "Sb", "Ga", "P", "Ga", "P", "Ga", "P", "Ga", "P", "Ga", "Sb", "Ga", "P", "Ga", "P", "Ga", "As", "Ga", "P", "Ga", "Sb", "Ga", "P", "Ga", "Sb", "Ga", "Sb", "Ga", "P", "Ga", "P", "Ga", "Sb", "Ga", "P", "Ga", "P", "Ga", "P", "Ga", "P", "Ga", "Sb", "Ga", "P", "Ga", "P"], "positions_A": [[7.986, -0.07, 1.111], [7.986, 1.494, 2.986], [1.999, 2.918, 2.936], [2.026, 4.284, 0.893], [7.986, 0.096, 4.993], [7.986, 1.499, 6.991], [1.996, 2.91, 6.977], [1.992, 4.3, 4.96], [7.986, 0.075, 8.974], [7.986, 1.469, 10.983], [1.999, 2.879, 10.989], [1.998, 4.314, 8.989], [7.986, 0.105, 13.017], [7.986, 1.528, 15.025], [1.996, 2.943, 15.004], [1.993, 4.328, 12.97], [7.986, 5.682, 0.954], [7.986, 7.135, 2.941], [2.006, 8.546, 2.986], [2.016, 9.863, 0.942], [7.986, 5.719, 4.937], [7.986, 7.129, 6.936], [1.997, 8.544, 6.959], [1.993, 9.967, 4.972], [7.986, 5.73, 8.943], [7.986, 7.162, 10.92], [1.997, 8.573, 10.958], [1.999, 9.961, 8.951], [7.986, 5.72, 12.875], [7.986, 6.994, 14.924], [1.988, 8.398, 14.859], [1.994, 9.966, 12.977], [3.993, 0.036, 0.973], [3.993, 1.499, 2.942], [5.987, 2.918, 2.936], [5.96, 4.284, 0.893], [3.993, 0.084, 4.945], [3.993, 1.498, 6.944], [5.99, 2.91, 6.977], [5.994, 4.3, 4.96], [3.993, 0.078, 8.931], [3.993, 1.466, 10.939], [5.987, 2.879, 10.989], [5.988, 4.314, 8.989], [3.993, 0.096, 12.961], [3.993, 1.552, 14.927], [5.99, 2.943, 15.004], [5.993, 4.328, 12.97], [3.993, 5.739, 0.955], [3.993, 7.139, 2.971], [5.98, 8.546, 2.986], [5.97, 9.863, 0.942], [3.993, 5.702, 4.951], [3.993, 7.126, 6.951], [5.989, 8.544, 6.959], [5.993, 9.967, 4.972], [3.993, 5.734, 8.972], [3.993, 7.156, 10.969], [5.989, 8.573, 10.958], [5.987, 9.961, 8.951], [3.993, 5.719, 12.951], [3.993, 7.012, 15.014], [5.998, 8.398, 14.859], [5.992, 9.966, 12.977], [0.0, 0.168, 17.01], [7.986, 1.401, 19.096], [1.924, 2.905, 19.07], [1.996, 4.212, 17.035], [7.986, 11.042, 20.958], [-0.0, 1.384, 22.984], [2.129, 2.859, 22.991], [2.025, 4.216, 21.055], [-0.0, 5.519, 16.865], [7.986, 6.923, 19.06], [2.154, 8.356, 19.152], [2.002, 9.842, 17.021], [-0.0, 5.443, 21.167], [7.986, 6.906, 22.984], [1.985, 8.237, 22.912], [2.032, 9.734, 21.063], [3.993, 0.122, 16.827], [3.993, 1.372, 19.077], [6.062, 2.905, 19.07], [5.99, 4.212, 17.035], [3.993, 11.123, 21.181], [3.993, 1.421, 22.962], [5.857, 2.859, 22.991], [5.961, 4.216, 21.055], [3.993, 5.601, 17.042], [3.993, 6.901, 19.082], [5.832, 8.356, 19.152], [5.984, 9.842, 17.021], [3.993, 5.565, 21.04], [3.993, 6.918, 22.996], [6.001, 8.237, 22.912], [5.954, 9.734, 21.063], [-0.0, 0.028, 25.16], [7.986, 1.445, 27.111], [1.93, 2.956, 27.028], [2.022, 4.212, 24.973], [7.986, 11.036, 28.935], [-0.0, 1.356, 30.961], [2.148, 2.819, 30.949], [2.023, 4.21, 29.044], [0.0, 5.499, 24.881], [7.986, 6.913, 27.082], [2.165, 8.342, 27.17], [2.031, 9.767, 25.016], [-0.0, 5.459, 29.224], [7.986, 7.007, 31.018], [1.99, 8.379, 31.005], [2.028, 9.74, 29.052], [3.993, 0.107, 24.868], [3.993, 1.411, 27.091], [6.056, 2.956, 27.028], [5.964, 4.212, 24.973], [3.993, 11.107, 29.169], [3.993, 1.328, 31.001], [5.837, 2.819, 30.949], [5.963, 4.21, 29.044], [3.993, 5.602, 25.026], [3.993, 6.886, 27.074], [5.821, 8.342, 27.17], [5.955, 9.767, 25.016], [3.993, 5.567, 29.043], [3.993, 7.021, 30.959], [5.996, 8.379, 31.005], [5.958, 9.74, 29.052]]}, "run_times": ["r²SCAN+rVV10 relaxation of a strained layer in VASP, 2 runs (4 to 32 atoms): 59 to 3,108 s each on 16 vCPUs (Intel Xeon).", "r²SCAN and HSE06 levels of a strained layer in VASP, 2 runs (4 to 32 atoms): 213 to 2,698 s each on 16 vCPUs (AMD EPYC).", "r²SCAN levels of a strained layer, without and with spin–orbit coupling, in VASP, 2 runs (4 to 32 atoms): 56 to 1,092 s each on 16 vCPUs (Intel Xeon).", "r²SCAN relaxation of the superlattice in VASP (128 atoms): 2,632 s on 60 vCPUs (AMD EPYC)."]}